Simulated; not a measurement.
{"formula": "BaZn3Al3", "space_group": "P2_1/m", "property": "optical response and colour of a metal", "method": {"name": "r²SCAN", "program": "dft", "known_error": "In our tests on 21 metals, its reflectance near 633 nm missed the measured one by 4 percentage points in the median, but by 19 to 28 in copper, TiN and AuAl₂, and in an earlier test by 38 in VN."}, "notes": ["The spectrum is that of independent particles, without local fields or spin–orbit coupling. The free electrons' damping isn't calculated, but taken as 0.1 eV. The transitions between bands are smeared by 0.1 eV, and their lifetimes, which would smooth peaks and dips, are left out.", "A reflectance is a flat surface's at normal incidence, and the colour is that of its mirror reflection in daylight. They and ε are means over polarisations. The film is free-standing and has that mean ε, and the sunlight is AM1.5G. The sphere is far smaller than the wavelength, and a value for a range is a mean over photon energy. The dip is the lowest clear local minimum from 390 to 750 nm, and its place is only rough.", "The lowest plasmon is taken as the first energy at which ε₁ rises through zero with an ε₂ under 2, or under 5 if that zero is sharp. The strongest peak of energy loss can lie far higher. Over 8 eV ε₁ often grazes zero, so the plasmon can be many eV wide, and another zero could have counted. Its energy hasn't been tested against measurement."], "structure": {"cell": {"a": 7.866, "b": 4.547, "c": 8.99, "beta": 115.14}, "sites": [["Ba", "2e", 0.0733, 0.25, 0.3271], ["Zn", "2e", 0.3076, 0.25, 0.7454], ["Zn", "2e", 0.584, 0.25, 0.3351], ["Zn", "2e", 0.8408, 0.25, 0.9031], ["Al", "2e", 0.2246, 0.25, 0.9926], ["Al", "2e", 0.559, 0.25, 0.616], ["Al", "2e", 0.6097, 0.25, 0.0586]], "relaxed_in": "r²SCAN", "starting_structure": "a calculated one from the Alexandria database"}, "values": {"unscreened_plasma_energy_of_free_electrons_eV": 3.76, "least_unscreened_plasma_energy_over_polarisations_eV": 2.95, "polarisation_of_plasmon_and_onset": "in the direction in which the crystal conducts best", "lowest_plasmon_eV": 11.45, "interband_onset_eV": null, "reflectance_percent": {"450 nm": 67, "550 nm": 66, "633 nm": 65, "650 nm": 65}, "permittivity_at_633_nm": {"ε1": -9.3, "ε2": 29}, "dip_in_reflectance": {"wavelength_nm": 680, "reflectance_percent": 65}, "interband_ε2": {"0.5 eV": 105, "0.75 eV": 63, "1 eV": 44, "1.25 eV": 40, "1.5 eV": 37, "2 eV": 29, "3 eV": 16, "5 eV": 3.6}, "plasmonic_quality_−ε1/ε2_at_633_nm": 0.32, "colour_CIELAB": {"L*": 85, "a*": 0, "b*": -1, "C*": 1}, "sunlight_absorbed_by_an_opaque_piece_percent": 32, "daylight_through_a_10_nm_film_percent": 16, "width_of_hyperbolic_range_eV": 0.0, "absorption_of_a_small_sphere_in_water_um2_per_um3": {"400 to 700 nm": 10, "700 to 1350 nm": 3.6}, "mean_interband_ε2_from_800_to_2500_nm": 53}, "ground_state": {"method": "r²SCAN", "program": "dft", "energy_above_hull_meV_per_atom": 89, "magnetic_order": "none"}, "notes_on_the_results": {"notes": ["The free electrons' plasma energy is 3.76 eV (4.4 along b, 3.8 at 14° from a and 2.9 at 39° from c). The plasmon is given for light polarised in the direction in which the crystal conducts best. With the transitions between bands, the lowest plasmon lies at 11.45 eV, where that polarisation's ε₁ rises through zero and ε₂, with the free electrons' part, is 0.45.", "For light polarised in the direction in which the crystal conducts best, the ε₂ of the transitions between bands is already over 1 at 0.3 eV, the lowest energy that is looked at, so no onset is given. A clear window, in which it stays under 1 just above the plasmon, is looked for only where the plasmon lies under 5 eV.", "At 633 nm, by axis, ε is −20 + 29i along b, −9.8 + 38i at 11° from c and 1.4 + 22i at 36° from a. Depending on the polarisation, the reflectance runs from 54 to 73%, a contrast of 19 points.", "The absorption of a small sphere of it in water has no strong, clear peak between 0.5 and 5 eV, but rises to 108 μm² per μm³ by 5 eV. The sphere's plasmon needs ε₁ near −3.5 and a small ε₂.", "From 0.43 eV to 1.53 eV, ε₁ is negative for one polarisation and positive for another, and that is the widest of several such stretches. But to count as hyperbolic it has to be larger in size than ε₂ in both, and no such range is 0.05 eV wide. Within that stretch it comes nearest at 0.64 eV, where ε is −94 + 120i along b and 20 + 53i at 38° from c."]}, "run_times": {"this_property": ["r²SCAN single point with independent-particle optics (14 atoms, 200 k-points, 100-point k-mesh for the optics, 150 bands, k·p interpolation between the k-points): 36 s on 16 vCPUs (AMD EPYC)."]}}